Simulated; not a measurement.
{"formula": "Bi3Al5O12", "space_group": "Ia-3d", "property": "electronic permittivity and Born charges", "method": {"name": "HSE06 perturbation theory, with the ions held, on the structure from r²SCAN", "program": "dft", "known_error": "In our tests of HSE06 on 19 crystals without moments, the electronic permittivity was typically 2% from the measured one, and at worst 35% too low."}, "notes": ["The indices and the reflectance, at normal incidence, hold well below the gap and above the vibrations, and the polarisability is by Clausius and Mossotti's relation.", "Tensors have x along a and y in the plane of a and b, and a Born tensor is that of the atom at its site's listed position, with a row for each direction of the field. An element's sites are numbered in the structure's order.", "The structure's stability wasn't tested in HSE06.", "The values leave out spin–orbit coupling.", "The remaining notes are on the crystal's structure and ground state.", "With spin–orbit coupling a gap in r²SCAN is usually too narrow, so it needn't be nearer the real one than the gap without."], "caution": "The crystal's structure or ground state is in some doubt; see the notes after the results.", "values": {"electronic_permittivity": 4.38, "refractive_index": 2.09, "principal_refractive_indices": [2.092, 2.092, 2.092], "birefringence": 0.0, "reflectance_below_the_gap": 0.125, "electronic_polarisability_Å3_per_formula_unit": 29.2, "electronic_permittivity_tensor": [[4.38, 0, 0], [0, 4.38, 0], [0, 0, 4.38]], "born_charges_e": [{"site": "Bi", "mean": 4.76, "tensor": [[5.06, 0, 0], [0, 4.61, -0.46], [0, -0.46, 4.61]]}, {"site": "Al1", "mean": 3.13, "tensor": [[3.13, 0.35, 0.51], [0.51, 3.13, 0.35], [0.35, 0.51, 3.13]]}, {"site": "Al2", "mean": 2.82, "tensor": [[3.52, 0, 0], [0, 2.48, 0.36], [0, -0.36, 2.48]]}, {"site": "O", "mean": -2.42, "tensor": [[-2.46, -0.04, 0.18], [-0.08, -2.45, 0.42], [0.37, 0.22, -2.35]]}]}, "structure": {"cell": {"a": 12.269}, "sites": [["Bi", "24c", 0.125, 0, 0.25], ["Al", "16a", 0, 0, 0], ["Al", "24d", 0.375, 0, 0.25], ["O", "96h", 0.0343, 0.0464, 0.6468]], "relaxed_in": "r²SCAN", "starting_structure": "a calculated one from the Alexandria database"}, "ground_state": {"method": "r²SCAN", "program": "dft", "energy_above_hull_meV_per_atom": 59, "magnetic_order": "none"}, "notes_on_the_results": {"notes": ["The remaining notes are on the crystal's structure and ground state.", "The ground state's band edges weren't searched for again with spin–orbit coupling, so its gap with that may be too wide.", "Without spin–orbit coupling, a wide gap in r²SCAN of an oxide of Bi is typically within about 10% of the measured edge of absorption."]}, "run_times": {"this_property": ["HSE06 single point (80 atoms, 2×2×2 k-mesh): 48 s on 16 vCPUs (AMD EPYC).", "HSE06 DFPT permittivity and Born charges with their ground state (80 atoms, 2×2×2 k-mesh, further k-points of its own for the field's response): 1.7 min on 32 vCPUs (AMD EPYC).", "Together these used 67 vCPU-minutes."]}}